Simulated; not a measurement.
{"formula": "InSb2Se4Br", "space_group": "C2/m", "property": "the band gap in LAK, TASK, mTASK or HLE17, semilocal stand-ins for a hybrid", "method": {"name": "a meta-GGA made for gaps, starting from the crystal as relaxed in r²SCAN+rVV10", "program": "VASP 6.6.1", "settings": {"functional": "HLE17"}, "run_in": "HLE17", "in_general": "Each meta-GGA is self-consistent on the ground state's structure and magnetic order, without spin–orbit coupling. In our tests against measured gaps, mean errors for s–p semiconductors and wide-gap insulators were: TASK +0.1 and −0.5 eV, mTASK +0.4 and +0.5, LAK −0.2 and −2.4, HLE17 −0.3 and −1.7, and r²SCAN −0.6 and −2.5. All were low for oxides with empty d shells, and TASK averaged −0.7 in oxides and fluorides. VASP gives the levels, and our own scripts find the band edges. Any check in GPAW calls Libxc through a wrapper of our own for LAK and HLE17, and makes some of its PAW files afresh.", "caveats": ["HLE17's authors scaled its exchange and correlation empirically, partly to match semiconductors' measured band gaps, and this crystal may have been among those used."]}, "values": {"band_gap_in_HLE17_in_eV": 1.43, "excess_of_the_least_direct_gap_over_the_band_gap_in_HLE17_in_eV": 0.08}, "structure": {"cell": {"a": 20.929, "b": 4.005, "c": 12.056, "beta": 118.65}, "sites": [["In", "4i", 0.1636, 0, 0.4394], ["Sb", "4i", 0.2038, 0, 0.0933], ["Sb", "4i", 0.4523, 0, 0.2222], ["Se", "4i", 0.0381, 0, 0.2162], ["Se", "4i", 0.1798, 0, 0.8594], ["Se", "4i", 0.2877, 0, 0.6556], ["Se", "4i", 0.4015, 0, 0.9768], ["Br", "4i", 0.395, 0, 0.4669]], "relaxed_in": "r²SCAN+rVV10", "starting_structure": "a measured one from the Crystallography Open Database"}, "notes_on_the_results": {"notes": ["Band gap in HLE17, by VASP, on the structure that r²SCAN+rVV10 gave: 1.43 eV, indirect, from a point near k = (0.49, 0, 0.08) to a point near k = (0.67, 0, −0.5). At their nearest, the two edges' k-points lie 0.29 Å⁻¹ apart. The least direct gap is 1.52 eV, at a point near k = (0.5, 0, −0.5). Here k is in the reciprocal axes of the conventional cell.", "Band gap in r²SCAN+rVV10 itself, by our DFT code in the ground state: 1.27 eV, indirect, from a point near k = (0.52, 0, 0.04) to a point near k = (0.67, 0, −0.5)."]}, "run_times": {"this_calculation": ["VASP, HLE17 ground state and band-edge search (16 atoms, 24 k-points): 11 min on 16 vCPUs (Intel Xeon)."]}}